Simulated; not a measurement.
{"formula": "CdSe", "space_group": "P6_3mc", "property": "phonon-limited carrier mobility", "of": {"carriers": "electrons"}, "method": {"name": "Iterated Boltzmann equation with all phonons and electron–phonon matrix elements in PBEsol at the structure given, dipoles and quadrupoles included, on bands that our own script fitted to HSE06's, with spin–orbit coupling in the bands but not in the permittivities", "program": "ABINIT 10.8.3, and our DFT code for HSE06's bands", "known_error": "It leaves out defects, dopants and two-phonon scattering, and in our tests on ten mobilities it gave 0.7 to 3.2 times the measured value, and typically 1.7 times."}, "notes": ["The conductivity mass is the harmonic mean over three axes.", "Values without an axis are means over directions.", "The acoustic phonons' share is that of the resistivity's mean over directions, on the coarser mesh of wavevectors."], "caution": "Some of these results are doubtful; see the notes after them.", "structure": {"cell": {"a": 4.317, "c": 7.041}, "sites": [["Cd", "2b", "1/3", "2/3", 0], ["Se", "2b", "1/3", "2/3", 0.3759]], "relaxed_in": "r²SCAN+rVV10", "starting_structure": "a measured one from the Crystallography Open Database"}, "values": {"drift_mobility_300K_cm2_per_V_s": 1000, "drift_mobility_by_axis_300K_cm2_per_V_s": {"a": 1000, "c": 980}, "weighted_mobility_300K_cm2_per_V_s": 40, "diffusion_coefficient_300K_cm2_per_s": 26, "momentum_relaxation_time_300K_fs": 71, "acoustic_branches_share_of_resistance_to_nearest_5_percent": 0, "conductivity_mass_300K_in_electron_masses": 0.12, "conductivity_mass_by_axis_300K_in_electron_masses": {"a": 0.13, "c": 0.12}, "density_of_states_mass_of_all_valleys_300K_in_electron_masses": 0.12, "effective_density_of_states_300K_1e19_per_cm3": 0.098, "modelled_seebeck_coefficient_at_1e18_per_cm3_300K_microvolt_per_K": -200, "modelled_highest_power_factor_300K_microwatt_per_cm_K2": 6.8, "electronic_permittivity": 6.3, "static_permittivity": 9.7, "highest_phonon_energy_meV": 25}, "measured": ["The measured electron mass is 0.115 mₑ, along c (quoted by Planelles et al., arXiv:1611.00973, 2016).", "The measured electron mass is 0.12 mₑ, in the basal plane (quoted by Planelles et al., arXiv:1611.00973, 2016).", "The measured static permittivity is 10.16, along c (quoted by Planelles et al., arXiv:1611.00973, 2016).", "The measured static permittivity is 9.29, in the basal plane (quoted by Planelles et al., arXiv:1611.00973, 2016).", "The measured electronic permittivity is 6, along c (quoted by Mohr and Thomsen, arXiv:0802.3975, 2008).", "A static permittivity can change greatly with temperature where a phonon is soft."], "ground_state": {"method": "r²SCAN+rVV10", "program": "our DFT code", "energy_above_hull_meV_per_atom": 0, "magnetic_order": "none"}, "notes_on_the_results": {"notes": ["The electrons lie in one valley at Γ.", "The permittivities are PBEsol's, with its gap widened by 1.05 eV, as much as HSE06 widens it between PBEsol's edges. 1/ε∞ − 1/ε₀, together with the polar phonons' energy, sets how strongly those of long wavelength scatter. At shorter wavelengths the scattering keeps more of PBEsol's own screening.", "The Seebeck coefficient and the power factor are from a model with these carriers alone, in which the conductivity is a power of the energy, fitted to the Boltzmann equation's solution. The power factor is the highest within the doping that the model covers, at about 2 × 10¹⁸ per cm³. The model leaves out scattering by dopants, screening by their carriers, and phonon drag. In our tests on 19 samples of seven crystals, within the doping that it covers, it gave 0.3 to 1.4 times the measured Seebeck coefficients, and typically 0.8 times. It gave 1.2 to 6 times four measured power factors.", "With PBEsol's own bands (conductivity mass 0.063 mₑ) and electronic permittivity (8.1), the mobility would be about 3.7 times as high. With a third as many wavevectors for the carriers, the mobility is 6% higher. That is for the mean. The coarser mesh gives 1,100 in every direction.", "PBEsol's direct gap at the edge is only 0.40 eV, so it mixes the valence and conduction states too much, which tends to make the mobility too high.", "The remaining notes are on the crystal's structure and ground state.", "At its size, the gap in r²SCAN+rVV10 is typically 20 to 40% too narrow, by our tests, and can be under half the real one."]}, "run_times": {"this_property": ["ABINIT, PBEsol search for band valleys with its ground state (4 atoms, bands with spin–orbit coupling): 6.0 min on 32 vCPUs (AMD EPYC).", "ABINIT, PBEsol DFPT electron–phonon coupling with its ground state and iterative Boltzmann mobilities (4 atoms, 48-point q-mesh, k-meshes up to 128×128×70 near the band edge, bands with spin–orbit coupling): 42 min on 60 vCPUs (Intel Xeon)."]}}